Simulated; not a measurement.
{"formula": "Ba4NiFe3O12", "space_group": "R-3m", "property": "magnetic moments under pressure", "method": {"name": "r²SCAN+U (U = 2.4 eV on Ni and 2.5 eV on Fe), from cells of slightly less and more volume with the shape and atoms relaxed, at 0 K", "program": "dft", "known_error": "In our tests of r²SCAN on three strongly magnetic metals, the net moment's fall with pressure was within 12% of the measured one in two of them, but three times too small in YFe₂, and in 29 crystals whose d ln m/d ln V was 1 or more, another meta-GGA found no magnetic order in half, and typically differed by a factor of two in the rest."}, "notes": ["The remaining notes are on the crystal's structure and ground state.", "r²SCAN+U can choose the wrong magnetic order, or give one to a crystal that really has none."], "caution": "The crystal's structure or ground state is in some doubt; see the notes after the results.", "structure": {"cell": {"a": 5.666, "c": 27.812}, "sites": [["Ba", "6c", 0, 0, 0.2123], ["Ba", "6c", 0, 0, 0.372], ["Ni", "3a", 0, 0, 0], ["Fe", "3b", 0, 0, 0.5], ["Fe", "6c", 0, 0, 0.0904], ["O", "18h", 0.1473, 0.8527, 0.9574], ["O", "18h", 0.1653, 0.8347, 0.1263]], "relaxed_in": "r²SCAN+U (U = 2.4 eV on Ni and 2.5 eV on Fe)", "starting_structure": "a calculated one from the Open Quantum Materials Database"}, "values": {"log_moment_slope_with_log_volume": 0.2, "hydrostatic_bulk_modulus_GPa": 126}, "ground_state": {"method": "r²SCAN+U", "program": "dft", "energy_above_hull_meV_per_atom": 9, "magnetic_order": "ferromagnetic", "kind_of_order_is_decided_in_this_method": false}, "notes_on_the_results": {"notes": ["With 2% less and more volume (steps of 0.02 in ln V), and the shape and atoms relaxed, in the same magnetic order, the pressure changes by +2.65 and −2.40 GPa, which is a bulk modulus of 126 GPa. Each 1% of volume changes a by 0.35% and c by 0.31%.", "The integral of the spin density's size, which is 0.64 μB per atom, changes by −0.39% when squeezed and by +0.40% when stretched, so d ln m/d ln V is 0.20. The net moment doesn't change.", "The remaining notes are on the crystal's structure and ground state.", "The magnetic order is undecided, since the lowest states are too close to rank with confidence.", "The Fe ions lie on a symmetry axis and, by a rough count from the net moment, may have their d level partly filled, and no run started from a Jahn–Teller distortion that alternates from ion to ion. So r²SCAN+U could have missed a gap that needs such a distortion, or an order of the orbitals or charges.", "The crystal comes out as a metal with its U, which suits insulators: a U favours moments, and an order of charges or orbitals that would open a gap can be missed."]}, "run_times": {"this_property": ["r²SCAN+U relaxation in a fixed cell, 5 runs (20 atoms, 392 k-points, spin-polarised): from 42 s (2 steps) to 68 s (5 steps) on 16 vCPUs, summing to 4.3 min."]}}